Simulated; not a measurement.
{"formula": "La3Y5O12", "space_group": "P1", "property": "electric field gradients and quadrupole couplings", "method": {"name": "r²SCAN", "program": "dft", "known_error": "In our tests on 74 crystals, 83 quadrupole couplings of various elements lay typically 10% from the measured ones, and within 25% four times in five, though small ones can be far off."}, "notes": ["The gradients are for atoms at rest. Vzz is the tensor's principal value of largest size. A coupling is the size of eQVzz/h, for the isotope's tabulated quadrupole moment Q (Stone, IAEA, INDC(NDS)-0833, 2021). A site's number counts its element's sites in the structure's order.", "The remaining notes are on the crystal's structure and ground state.", "The gap in r²SCAN is typically 20 to 30% too narrow, by our tests."], "caution": "Some of these results are doubtful; see the notes after them.", "values": {"sites": {"La1": {"Vzz_1e21_V_per_m2": -17.2, "asymmetry": 0.86, "Vzz_axis": "at 44° to its shortest bond (to O)", "isotope": "139La", "quadrupole_coupling_size_MHz": 85.6, "highest_NQR_line_MHz": 16.9}, "La2": {"Vzz_1e21_V_per_m2": 12.8, "asymmetry": 0.97, "Vzz_axis": "at 82° to its shortest bond (to O)", "isotope": "139La", "quadrupole_coupling_size_MHz": 63.9, "highest_NQR_line_MHz": 12.3}, "La3": {"Vzz_1e21_V_per_m2": -16.3, "asymmetry": 0.75, "Vzz_axis": "at 42° to its shortest bond (to O)", "isotope": "139La", "quadrupole_coupling_size_MHz": 81.4, "highest_NQR_line_MHz": 16.4}, "La4": {"Vzz_1e21_V_per_m2": 11.3, "asymmetry": 0.88, "Vzz_axis": "at 81° to its shortest bond (to O)", "isotope": "139La", "quadrupole_coupling_size_MHz": 56.4, "highest_NQR_line_MHz": 11.1}, "La5": {"Vzz_1e21_V_per_m2": -17.9, "asymmetry": 0.86, "Vzz_axis": "at 38° to its shortest bond (to O)", "isotope": "139La", "quadrupole_coupling_size_MHz": 89.1, "highest_NQR_line_MHz": 17.6}, "La6": {"Vzz_1e21_V_per_m2": -16.2, "asymmetry": 0.71, "Vzz_axis": "at 42° to its shortest bond (to O)", "isotope": "139La", "quadrupole_coupling_size_MHz": 80.8, "highest_NQR_line_MHz": 16.4}, "Y1": {"Vzz_1e21_V_per_m2": -7.35, "asymmetry": 0.23}, "Y2": {"Vzz_1e21_V_per_m2": 11.3, "asymmetry": 0.36}, "Y3": {"Vzz_1e21_V_per_m2": 12.2, "asymmetry": 0.33}, "Y4": {"Vzz_1e21_V_per_m2": -5.32, "asymmetry": 0.43}, "Y5": {"Vzz_1e21_V_per_m2": -7.23, "asymmetry": 0.28}, "Y6": {"Vzz_1e21_V_per_m2": -5.34, "asymmetry": 0.42}, "Y7": {"Vzz_1e21_V_per_m2": 6.08, "asymmetry": 0.94}, "Y8": {"Vzz_1e21_V_per_m2": 12.6, "asymmetry": 0.16}, "Y9": {"Vzz_1e21_V_per_m2": 12.2, "asymmetry": 0.27}, "Y10": {"Vzz_1e21_V_per_m2": 6.6, "asymmetry": 0.87}, "O1": {"Vzz_1e21_V_per_m2": 2.16, "asymmetry": 0.25, "isotope": "17O", "quadrupole_coupling_size_MHz": 1.34, "highest_NQR_line_MHz": 0.397}, "O2": {"Vzz_1e21_V_per_m2": 1.6, "asymmetry": 0.42, "isotope": "17O", "quadrupole_coupling_size_MHz": 0.993, "highest_NQR_line_MHz": 0.288}, "O3": {"Vzz_1e21_V_per_m2": 1.96, "asymmetry": 0.75, "isotope": "17O", "quadrupole_coupling_size_MHz": 1.21, "highest_NQR_line_MHz": 0.334}, "O4": {"Vzz_1e21_V_per_m2": 1.0, "asymmetry": 0.95, "isotope": "17O", "quadrupole_coupling_size_MHz": 0.621, "highest_NQR_line_MHz": 0.166}, "O5": {"Vzz_1e21_V_per_m2": 1.97, "asymmetry": 0.69, "isotope": "17O", "quadrupole_coupling_size_MHz": 1.22, "highest_NQR_line_MHz": 0.34}, "O6": {"Vzz_1e21_V_per_m2": 1.64, "asymmetry": 0.22, "isotope": "17O", "quadrupole_coupling_size_MHz": 1.01, "highest_NQR_line_MHz": 0.301}, "O7": {"Vzz_1e21_V_per_m2": 1.34, "asymmetry": 0.9, "isotope": "17O", "quadrupole_coupling_size_MHz": 0.83, "highest_NQR_line_MHz": 0.223}, "O8": {"Vzz_1e21_V_per_m2": 1.35, "asymmetry": 0.49, "isotope": "17O", "quadrupole_coupling_size_MHz": 0.837, "highest_NQR_line_MHz": 0.241}, "O9": {"Vzz_1e21_V_per_m2": -1.93, "asymmetry": 0.87, "isotope": "17O", "quadrupole_coupling_size_MHz": 1.19, "highest_NQR_line_MHz": 0.322}, "O10": {"Vzz_1e21_V_per_m2": 1.65, "asymmetry": 0.69, "isotope": "17O", "quadrupole_coupling_size_MHz": 1.02, "highest_NQR_line_MHz": 0.284}, "O11": {"Vzz_1e21_V_per_m2": 1.55, "asymmetry": 0.93, "isotope": "17O", "quadrupole_coupling_size_MHz": 0.962, "highest_NQR_line_MHz": 0.258}, "O12": {"Vzz_1e21_V_per_m2": 1.47, "asymmetry": 0.59, "isotope": "17O", "quadrupole_coupling_size_MHz": 0.911, "highest_NQR_line_MHz": 0.258}, "O13": {"Vzz_1e21_V_per_m2": 1.53, "asymmetry": 0.84, "isotope": "17O", "quadrupole_coupling_size_MHz": 0.947, "highest_NQR_line_MHz": 0.257}, "O14": {"Vzz_1e21_V_per_m2": 1.14, "asymmetry": 0.58, "isotope": "17O", "quadrupole_coupling_size_MHz": 0.704, "highest_NQR_line_MHz": 0.2}, "O15": {"Vzz_1e21_V_per_m2": -1.83, "asymmetry": 0.82, "isotope": "17O", "quadrupole_coupling_size_MHz": 1.14, "highest_NQR_line_MHz": 0.309}, "O16": {"Vzz_1e21_V_per_m2": 1.47, "asymmetry": 0.69, "isotope": "17O", "quadrupole_coupling_size_MHz": 0.909, "highest_NQR_line_MHz": 0.253}, "O17": {"Vzz_1e21_V_per_m2": 1.55, "asymmetry": 0.88, "isotope": "17O", "quadrupole_coupling_size_MHz": 0.96, "highest_NQR_line_MHz": 0.259}, "O18": {"Vzz_1e21_V_per_m2": 1.75, "asymmetry": 0.86, "isotope": "17O", "quadrupole_coupling_size_MHz": 1.08, "highest_NQR_line_MHz": 0.293}, "O19": {"Vzz_1e21_V_per_m2": 2.2, "asymmetry": 0.58, "isotope": "17O", "quadrupole_coupling_size_MHz": 1.36, "highest_NQR_line_MHz": 0.386}, "O20": {"Vzz_1e21_V_per_m2": 1.88, "asymmetry": 0.26, "isotope": "17O", "quadrupole_coupling_size_MHz": 1.17, "highest_NQR_line_MHz": 0.345}, "O21": {"Vzz_1e21_V_per_m2": 1.45, "asymmetry": 0.44, "isotope": "17O", "quadrupole_coupling_size_MHz": 0.898, "highest_NQR_line_MHz": 0.26}, "O22": {"Vzz_1e21_V_per_m2": 1.28, "asymmetry": 0.91, "isotope": "17O", "quadrupole_coupling_size_MHz": 0.793, "highest_NQR_line_MHz": 0.213}, "O23": {"Vzz_1e21_V_per_m2": 1.65, "asymmetry": 0.63, "isotope": "17O", "quadrupole_coupling_size_MHz": 1.02, "highest_NQR_line_MHz": 0.288}, "O24": {"Vzz_1e21_V_per_m2": 1.89, "asymmetry": 0.3, "isotope": "17O", "quadrupole_coupling_size_MHz": 1.17, "highest_NQR_line_MHz": 0.344}}}, "structure": {"cell": {"a": 9.408, "b": 9.441, "c": 9.445, "alpha": 109.57, "beta": 109.27, "gamma": 109.32}, "sites": [["La", "1a", 0, 0, 0], ["La", "1a", 0.0273, 0.7492, 0.2207], ["La", "1a", 0.2251, 0.9698, 0.6977], ["La", "1a", 0.2866, 0.4686, 0.254], ["La", "1a", 0.5058, 0.9419, 0.4379], ["La", "1a", 0.7777, 0.4645, 0.7449], ["Y", "1a", 0.0022, 0.4958, 0.5035], ["Y", "1a", 0.2469, 0.2236, 0.4767], ["Y", "1a", 0.2548, 0.7129, 0.9662], ["Y", "1a", 0.468, 0.6835, 0.724], ["Y", "1a", 0.5, 0.4378, 0.9396], ["Y", "1a", 0.5421, 0.2554, 0.2214], ["Y", "1a", 0.7157, 0.9709, 0.1839], ["Y", "1a", 0.7513, 0.2195, 0.9732], ["Y", "1a", 0.7532, 0.7172, 0.4664], ["Y", "1a", 0.9682, 0.1847, 0.7167], ["O", "1a", 0.0151, 0.2586, 0.9928], ["O", "1a", 0.022, 0.7472, 0.9556], ["O", "1a", 0.0258, 0.4427, 0.7256], ["O", "1a", 0.2104, 0.4478, 0.4688], ["O", "1a", 0.2231, 0.2382, 0.7197], ["O", "1a", 0.2451, 0.6814, 0.1925], ["O", "1a", 0.2619, 0.7468, 0.7418], ["O", "1a", 0.2917, 0.0027, 0.4836], ["O", "1a", 0.2969, 0.2114, 0.246], ["O", "1a", 0.4805, 0.9882, 0.1924], ["O", "1a", 0.4921, 0.1882, 0.9511], ["O", "1a", 0.4953, 0.6878, 0.9842], ["O", "1a", 0.5096, 0.4567, 0.701], ["O", "1a", 0.5253, 0.4937, 0.2019], ["O", "1a", 0.5347, 0.7277, 0.5227], ["O", "1a", 0.7065, 0.9496, 0.9294], ["O", "1a", 0.7193, 0.1854, 0.7108], ["O", "1a", 0.7424, 0.4787, 0.4911], ["O", "1a", 0.7683, 0.9591, 0.4349], ["O", "1a", 0.7707, 0.4805, 0.0073], ["O", "1a", 0.798, 0.2522, 0.2419], ["O", "1a", 0.9768, 0.9456, 0.7268], ["O", "1a", 0.98, 0.9919, 0.2482], ["O", "1a", 0.9807, 0.6994, 0.435]], "relaxed_in": "r²SCAN", "starting_structure": "a guess, made by putting other elements into another crystal's structure, and relaxing or resizing it with learned potentials"}, "ground_state": {"method": "r²SCAN", "program": "dft", "energy_above_hull_meV_per_atom": 26, "magnetic_order": "none"}, "notes_on_the_results": {"notes": ["Where the asymmetry is near 1, Vzz's sign and axis say little."]}, "run_times": {"this_property": ["r²SCAN single point with electric field gradients (40 atoms, 4×4×4 k-mesh): 50 s on 16 vCPUs (AMD EPYC)."]}}